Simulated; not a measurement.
{"formula": "LaHo3S6", "space_group": "P2_1/m", "property": "vacancy", "of": {"defect": "Ho vacancy", "site": ["Ho", "2e", 0.4451, 0.25, 0.3334], "charge": 0}, "method": {"name": "r²SCAN supercell, relaxed in a fixed cell", "program": "our DFT code", "known_error": "In 25 pure metals the vacancy's energy was 0.3 eV from the measured one on average and up to 1.1 eV off, and five vacancies other than O's in compounds with a gap were 0.2 to 1.1 eV too low; no alloy or metallic compound was checked, and of magnetic compounds only two oxides, whose O vacancies were 0.3 and 0.9 eV too high."}, "notes": ["It is in a supercell of 60 atoms that repeats every 11.1 Å.", "The 4f electrons of Ho are held in the core, so a vacancy's electrons or holes can't change their number here. If they do in the real crystal, the vacancy takes less energy.", "In the compound the chemical potential of Ho is at most its element's, and wherever it is lower, the vacancy costs less by as much.", "This functional tends to spread holes that may really be localised, with a distortion and a deep level, and no starting structure was made to localise a single one.", "Only the neutral defect was calculated, though in a crystal with a gap a charged one may cost less.", "An element's sites are numbered in the order in which the structure lists them.", "The remaining notes are on the crystal's structure and ground state.", "Ho is calculated as trivalent, with its 4f electrons held in the core, so their moment and levels are left out. Its PAW file is pslibrary's, regenerated with an added f projector that was set by agreement with VASP.", "The gap in r²SCAN is typically 20 to 30% too narrow, by our tests."], "caution": "Some of these results are doubtful; see the notes after them.", "structure": {"cell": {"a": 11.066, "b": 3.997, "c": 11.337, "beta": 108.82}, "sites": [["La", "2e", 0.0512, 0.25, 0.1955], ["Ho", "2e", 0.1613, 0.25, 0.588], ["Ho", "2e", 0.4451, 0.25, 0.3334], ["Ho", "2e", 0.6788, 0.25, 0.0012], ["S", "2e", 0.1211, 0.25, 0.9632], ["S", "2e", 0.393, 0.25, 0.5563], ["S", "2e", 0.478, 0.25, 0.111], ["S", "2e", 0.7298, 0.25, 0.7702], ["S", "2e", 0.8017, 0.25, 0.2513], ["S", "2e", 0.9178, 0.25, 0.5916]], "relaxed_in": "r²SCAN", "starting_structure": "a calculated one from the Materials Project"}, "values": {"formation_energy_with_its_atom_put_in_its_element_eV": 8.79, "the_same_with_no_atom_moved_eV": 9.91, "element_as": "hcp Ho (space group P6_3/mmc; taken without spin, though weak 5d moments would lower that metal by about 20 meV per atom in r²SCAN with 4f frozen)", "change_of_net_moment_without_4f_moments_muB": null}, "ground_state": {"method": "r²SCAN", "program": "our DFT code", "energy_above_hull_meV_per_atom": 0, "magnetic_order_without_4f_moments": "none"}, "notes_on_the_results": {"notes": ["Of the sites that DFT relaxed, the cheapest is Ho2. In the unrelaxed cell, electrons or holes crowd the bands, for which our own rough estimate has taken 0.66 eV off. Without such corrections, relaxing gains 1.57 eV.", "Relaxing moves the nearest atoms: 6 S by between 0.69 Å inwards and 0.23 Å outwards. The only distance that shortens by 0.4 Å or more, to under 3.6 Å, is S–S, from 3.62 to 2.10 Å.", "It has no moment in this cell, where both spins share an odd number of electrons equally, though a lone vacancy would have at least one unpaired. The crystal's gap in r²SCAN is 1.37 eV, and the vacancy leaves 1.0 holes in the valence band or near it. Electrons or holes crowd the band of so small a cell, and an estimate of that, 0.23 eV, has been taken off the energy. Even so, the vacancy's energy can lie 0.5 eV from a lone one's.", "A learned potential (PET-OMat) gave DFT its first guesses. It also pushed the atoms around this vacancy to look for other minima, and the lowest that it reached in that way led DFT to the form that counts. Such a search can miss a still lower one. 24 further starting structures for DFT had a new bond between two of the vacancy's anions, or one anion moved into the empty site. Those gave no clearly lower form. Also relaxed: Ho1 from a pushed guess, 0.08 eV higher, but 0.15 eV lower without our estimates for crowded bands (its largest move is S's 0.86 Å and its shortest new contact is S–S at 2.11 Å); Ho3 from a pushed guess, 0.09 eV higher, but 0.14 eV lower without our estimates for crowded bands (its largest move is S's 1.87 Å and its shortest new contact is S–S at 2.08 Å); Ho2 from a starting structure with an anion in the empty site, 0.25 eV higher (its largest move is S's 2.79 Å and its shortest new contact is S–S at 2.04 Å); Ho2 from the undistorted crystal, 0.37 eV higher; Ho1 from the undistorted crystal, 0.47 eV higher; Ho1 from a starting structure with bonded anions, 0.56 eV higher; Ho2 from a starting structure with an anion in the empty site, 0.69 eV higher; Ho3 from a starting structure with bonded anions, 0.79 eV higher; Ho3 from a starting structure with bonded anions, 0.84 eV higher; Ho1 from a starting structure with bonded anions, 0.87 eV higher; Ho3 from a starting structure with an anion in the empty site, 0.91 eV higher; Ho2 from a starting structure with bonded anions, 0.91 eV higher; and 7 more."]}, "run_times": {"this_property": ["The learned potential PET-OMat, relaxations of a supercell with a vacancy (59 atoms, 3 defect positions): 82 s on 16 vCPUs (AMD EPYC).", "Our DFT code, r²SCAN relaxation in a fixed cell, 58 runs (6 k-points): from 29 s (59 atoms, 5 steps) to 2.1 min (59 atoms, spin-polarised, 10 steps) on 16 vCPUs, summing to 67 min.", "Our DFT code, r²SCAN single point, 66 runs (59 atoms): from 18 s (6 k-points) to 97 s (6 k-points, spin-polarised) on 16 vCPUs, summing to 48 min.", "Our DFT code, r²SCAN single point, 2 runs (20 atoms): 11 s (18 k-points) and 18 s (36 k-points) on 4 vCPUs (AMD EPYC).", "Together these used 31 vCPU-hours.", "Its runs, timed or not, include those on the perfect crystal, but not any shared ones behind its element's energy."]}}